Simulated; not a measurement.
{"formula": "Ti2TeS6", "space_group": "C2/m", "property": "spin–orbit splittings at the band edges", "method": {"name": "r²SCAN with spin–orbit coupling", "program": "dft", "known_error": "In our tests on 11 semiconductors with no atom heavier than tellurium, r²SCAN's split-off energies were typically 5% under the measured ones (in Carrier and Wei, arXiv:cond-mat/0403409), while its gaps are usually too narrow, and its spin splittings have had only one test against measurement (Sakano et al., arXiv:1205.3005)."}, "notes": ["The bands, and so the gap, were made self-consistent with spin–orbit coupling, with no atom moved.", "The crystal has an inversion, which with time reversal keeps every level twofold, so no band's spins are split.", "Coordinates of k are in the reciprocal axes of the conventional cell."], "caution": "The crystal's structure or ground state is in some doubt; see the notes after the results.", "values": {"r²SCAN_gap_without_the_coupling_eV": 0.25, "r²SCAN_gap_with_the_coupling_eV": 0.25, "valence_top_at": "zone-boundary point k = (0, 0, 0.5)", "conduction_bottom_at": "near k = (0.28, 0, 0)", "valence_spin_splitting_meV": 0, "valence_spin_splitting_coefficient_α_eV_Å": 0, "conduction_spin_splitting_meV": 0, "conduction_spin_splitting_coefficient_α_eV_Å": 0}, "structure": {"cell": {"a": 15.708, "b": 3.529, "c": 7.232, "beta": 103.86}, "sites": [["Ti", "4i", 0.3272, 0, 0.6569], ["Te", "2a", 0, 0, 0], ["S", "4i", 0.1703, 0, 0.1054], ["S", "4i", 0.1707, 0, 0.576], ["S", "4i", 0.489, 0, 0.7302]], "relaxed_in": "r²SCAN+rVV10", "starting_structure": "a calculated one from the Alexandria database"}, "ground_state": {"method": "r²SCAN+rVV10", "program": "dft", "energy_above_hull_meV_per_atom": 64, "magnetic_order": "none"}, "notes_on_the_results": {"notes": ["Without the coupling, neither edge is a threefold level that lies clear of the other bands, so no split-off energy is given.", "The remaining notes are on the crystal's structure and ground state.", "In r²SCAN+rVV10, a gap as narrow as this crystal's is often half the real one, or less."]}, "run_times": {"this_property": ["r²SCAN single point, 2 runs (9 atoms): 8 s (60 k-points) and 15 s (225 k-points) on 4 vCPUs (AMD EPYC).", "r²SCAN single point with band energies (9 atoms, 135 k-points, bands at 197 k-points): 13 s on 16 vCPUs (AMD EPYC).", "r²SCAN single point with band energies (9 atoms, 135 k-points, bands at 46 k-points): 12 s on 4 vCPUs (AMD EPYC).", "r²SCAN+SOC single point with band energies (9 atoms, 96 k-points, with a search for the band edges over many further k-points): 11 s on 16 vCPUs (AMD EPYC).", "Together these used 8.7 vCPU-minutes."]}}